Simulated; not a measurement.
{"material": "amorphous Hf₅₅Ta₃₄Y₁₁ oxide", "nominal_atomic_percent": {"Hf": 17.66, "O": 67.9, "Ta": 10.91, "Y": 3.53}, "how_its_cells_were_made": "The learned potential PET-MAD-S 1.6 cooled 6 melts of about 98 atoms (starting temperature 4300 to 4500 K) at 95 to 99 K/ps, with its pressure corrected to DFT's, to 45% of their starting temperature, and then to 300 K in a few ps. VASP, in r²SCAN+rVV10 without spin, then relaxed each glass's atoms and volume at 0 K. Springs kept the hot anions from pairing. So fast a quench leaves more disorder than a real glass has, and the composition may really crystallise or unmix.", "cell": "Number 6 of 6. One cell's values scatter about the glass's.", "atoms_in_the_cell": {"Hf": 18, "O": 68, "Ta": 11, "Y": 3}, "structure": {"method": "A learned potential's quench, last relaxed in r²SCAN+rVV10 by our DFT code.", "cubic_cell_side_angstrom": 10.747, "positions_angstrom": {"Hf": [[5.46, 4.94, 8.16], [5.28, 9.74, 9.75], [3.4, 0.61, 2.02], [2.76, 5.9, 6.88], [4.42, 0.2, 6.94], [10.21, 5.0, 1.68], [8.42, 10.64, 1.33], [0.26, 6.8, 4.22], [6.21, 8.07, 6.31], [6.37, 0.23, 4.03], [2.56, 7.12, 9.91], [1.4, 0.7, 6.36], [7.67, 2.03, 6.79], [10.24, 8.21, 0.21], [9.5, 1.0, 9.1], [4.87, 8.3, 1.86], [7.93, 5.26, 6.04], [8.04, 7.96, 3.31]], "O": [[6.57, 6.31, 7.2], [1.83, 0.32, 0.57], [9.07, 9.79, 3.17], [0.47, 2.3, 5.3], [2.65, 9.88, 6.1], [3.05, 3.7, 3.97], [10.18, 5.23, 5.14], [1.32, 4.31, 7.25], [4.49, 1.79, 0.58], [4.37, 10.0, 0.83], [9.16, 1.68, 0.27], [1.45, 6.69, 8.19], [0.35, 10.59, 7.98], [1.06, 5.7, 2.71], [8.61, 3.32, 5.49], [10.67, 10.45, 5.3], [4.38, 7.28, 3.6], [8.98, 7.09, 9.66], [5.83, 3.98, 3.84], [7.26, 6.7, 4.76], [2.26, 2.72, 1.25], [4.7, 1.41, 3.53], [7.5, 1.19, 2.64], [4.96, 9.7, 5.26], [0.48, 6.43, 0.19], [5.21, 0.85, 8.81], [8.14, 0.78, 5.14], [6.72, 3.22, 0.85], [4.16, 7.45, 6.21], [0.65, 1.57, 9.67], [6.49, 9.39, 2.65], [3.97, 6.28, 8.54], [9.53, 6.71, 2.76], [7.29, 9.26, 4.97], [10.71, 3.19, 2.41], [7.58, 2.17, 8.9], [3.39, 7.16, 1.02], [10.69, 3.81, 0.02], [9.6, 10.07, 10.32], [8.35, 5.31, 0.79], [4.15, 4.36, 6.45], [3.34, 9.2, 9.33], [6.55, 6.54, 2.0], [8.45, 0.18, 7.51], [2.54, 4.91, 10.21], [1.76, 0.51, 3.31], [2.19, 6.45, 5.03], [5.58, 9.33, 7.76], [4.9, 3.4, 9.45], [10.29, 0.73, 2.13], [1.09, 8.7, 9.84], [1.48, 8.58, 4.15], [3.25, 1.69, 5.88], [9.3, 5.05, 7.46], [9.82, 2.45, 7.61], [5.82, 1.42, 5.97], [0.45, 8.85, 1.86], [3.69, 9.56, 3.08], [8.18, 8.41, 7.08], [4.57, 4.58, 1.5], [5.96, 8.1, 10.68], [2.71, 0.71, 8.11], [6.79, 0.2, 0.01], [6.44, 5.59, 9.77], [8.38, 4.17, 2.98], [8.35, 8.41, 1.13], [9.65, 8.13, 4.92], [6.7, 3.83, 6.95]], "Ta": [[10.55, 3.72, 6.34], [0.35, 10.01, 3.32], [7.46, 6.78, 10.72], [0.39, 2.06, 0.85], [3.34, 8.53, 4.77], [3.62, 3.62, 0.24], [6.73, 4.54, 2.22], [6.2, 1.97, 10.22], [1.71, 10.49, 9.45], [4.35, 2.99, 4.93], [8.88, 9.71, 5.98]], "Y": [[10.71, 5.3, 9.11], [9.23, 2.2, 3.66], [3.15, 5.64, 2.9]]}}, "density": {"method": "The volume that VASP's r²SCAN+rVV10 gave after the learned potential's quench.", "known_error": "It was 4% from the measured density (root mean square) in 45 oxide glasses and dense films.", "g_per_cm3": 8.77}, "thermal_conductivity": {"method": "Calculated by the harmonic theory of Allen and Feldman, in r²SCAN+rVV10 without spin, by our plane-wave PAW DFT code. That relaxed the cell's atoms again at its volume, to 0.003 eV/Å, and found its force constants by perturbation theory, at 500 eV and Γ. They were interpolated to 4×4×4 wavevectors, with the long-ranged forces of the Born charges. A mode's diffusivity sums its couplings to the others by the heat flux, and we gave that sum's delta function a Gaussian's standard deviation of 1.1 meV, which is four spacings of the lower half of the modes. The modes have Bose–Einstein statistics, and the structure is frozen at every temperature. Anharmonicity, the long free paths of sound waves, any electrons' heat and a film's interfaces are left out.", "known_error": "It usually reads low, and it failed its check on films. For about 55 bulk oxide glasses at room temperature, it gave a median 0.8 of the measured value, and 0.65 to 1.1 for eight in ten. About a quarter of those were measured as diffusivities, which we multiplied by our own heat capacities. For 19 oxide and nitride films the median was 0.8 too, but that range was 0.5 to 1.6, and it predicted the changes between one laboratory's films no better than assuming none. In–Zn and In–Ga–Zn oxides read 0.45 to 0.75, and no oxide of Hf or Zr could be checked. Other temperatures are nearly unchecked, and the cold values can be much lower still, as Si₃N₄'s was at 100 K.", "cautions": ["Some of these results are doubtful; see the notes after them."], "at_300_k_w_per_m_k": 0.846, "along_x_y_and_z_at_300_k_w_per_m_k": [0.813, 0.89, 0.835], "by_temperature_w_per_m_k": {"100 K": 0.407, "150 K": 0.569, "200 K": 0.691, "250 K": 0.781, "300 K": 0.846, "400 K": 0.928, "500 K": 0.974, "600 K": 1.0}, "notes_on_the_results": {"cautions": ["In this cell, the Bragg reflections are near or over our limit for a glass, so there may be some crystalline order."]}}, "dielectric_response": {"method": "Perturbation theory in r²SCAN+rVV10 by our DFT code, on a shifted 2×2×2 mesh, with the ions' part from the harmonic modes at Γ. One soft mode can dominate that part in a cell.", "known_error": "These weren't themselves checked against measurements. In 356 oxide cells both constants were a median 2% above those of a method in VASP, whose static constant erred by about 25% against measured oxides. That one was 1.6 to 1.8 times too high for five of nine films with much La or Zr, and only 0.4 to 0.6 of the four highest measured constants, those of Nb₂O₅, SrTa₂O₆, LaLuO₃ and a bismuth borate.", "electronic_dielectric_constant": 4.49, "static_dielectric_constant": 22.5, "mean_born_charges_e": {"Hf": 5.19, "O": -2.52, "Ta": 6.0, "Y": 4.03}}, "run_times": ["r²SCAN+rVV10 relaxation, perturbation theory with a field and Allen–Feldman sums in our DFT code (100 atoms): 663 s on 16 vCPUs (AMD EPYC)."]}